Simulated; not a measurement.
{"formula": "CsLiB2Cl8", "space_group": "R-3", "property": "electric field gradients and quadrupole couplings", "method": {"name": "r²SCAN+rVV10", "program": "dft", "known_error": "In our tests on 74 crystals, 83 quadrupole couplings of various elements lay typically 10% from the measured ones, and within 25% four times in five, though small ones can be far off."}, "notes": ["The gradients are for atoms at rest. Vzz is the tensor's principal value of largest size. A coupling is the size of eQVzz/h, for the isotope's tabulated quadrupole moment Q (Stone, IAEA, INDC(NDS)-0833, 2021). A site's number counts its element's sites in the structure's order.", "The remaining notes are on the crystal's structure and ground state.", "The gap of a halide in r²SCAN+rVV10 is typically 25 to 35% too narrow, by our tests."], "structure": {"cell": {"a": 6.03, "c": 26.511}, "sites": [["Cs", "3a", 0, 0, 0], ["Li", "3b", 0, 0, 0.5], ["B", "6c", 0, 0, 0.2466], ["Cl", "6c", 0, 0, 0.3167], ["Cl", "18f", 0.0044, 0.2954, 0.2242]], "relaxed_in": "r²SCAN+rVV10", "starting_structure": "a calculated one from the Alexandria database"}, "values": {"sites": {"Cs": {"Vzz_1e21_V_per_m2": 2.47, "asymmetry": 0.0, "isotope": "133Cs", "quadrupole_coupling_size_MHz": 0.205, "highest_NQR_line_MHz": 0.044}, "Li": {"Vzz_1e21_V_per_m2": 0.0}, "B": {"Vzz_1e21_V_per_m2": -0.08, "asymmetry": 0.0, "isotope": "11B", "quadrupole_coupling_size_MHz": 0.079, "highest_NQR_line_MHz": 0.039}, "Cl1": {"Vzz_1e21_V_per_m2": 22.0, "asymmetry": 0.0, "Vzz_axis": "along c (towards a neighbouring B)", "isotope": "35Cl", "quadrupole_coupling_size_MHz": 43.4, "highest_NQR_line_MHz": 21.7}, "Cl2": {"Vzz_1e21_V_per_m2": 22.0, "asymmetry": 0.18, "Vzz_axis": "towards a neighbouring B", "isotope": "35Cl", "quadrupole_coupling_size_MHz": 43.5, "highest_NQR_line_MHz": 21.9}}}, "ground_state": {"method": "r²SCAN+rVV10", "program": "dft", "energy_above_hull_meV_per_atom": 16, "magnetic_order": "none"}, "notes_on_the_results": {"notes": ["By Löwdin's projections, Cl1's p orbital along the axis of Vzz holds 1.47 electrons, and the two across it 1.87 each on average; Cl2's p orbital along the axis of Vzz holds 1.49 electrons, and the two across it 1.91 each on average. These counts move charge from anions to cations, so they compare only between sites with like neighbours, and to about 0.03 electron. In our tests such counts followed large changes of a gradient, but not always those of about 10%.", "At Li, Vzz is under 0.005 in size, and is counted as zero."]}, "run_times": {"this_property": ["r²SCAN+rVV10 single point with electric field gradients (12 atoms, 196 k-points): 4 s on 16 vCPUs (AMD EPYC).", "r²SCAN+rVV10 single point (12 atoms, 196 k-points): 4 s on 16 vCPUs (AMD EPYC).", "Together these used 2.1 vCPU-minutes."]}}